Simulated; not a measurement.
{"formula": "CsIn5S8", "space_group": "C2/m", "property": "refractive index and optical absorption", "method": {"name": "r²SCAN by independent particles, moved to HSE06's gap, without excitons, local fields, phonons or spin–orbit coupling", "program": "dft", "known_error": "In our tests on 54 crystals with direct gaps over 1.2 eV, it missed the refractive index measured below the gap by 3% on average, while Abbe numbers were about a quarter too high, and absorption near the edge was often only half the measured."}, "notes": ["The onsets share the error of HSE06's gap. In our tests on 150 semiconductors to which it gave 1 to 4 eV, HSE06 missed the measured gap by 0.3 eV on average, and was up to about 1 eV too narrow in ionic ones.", "The remaining notes are on the crystal's structure and ground state.", "The gap in r²SCAN is typically 20 to 30% too narrow, by our tests."], "values": {"refractive_index_at_long_wavelengths": 2.51, "electronic_permittivity": 6.31, "refractive_index_at_589_nm": 2.72, "refractive_index_at_589_nm_by_polarisation": {"at 35° from a": 2.7, "along b": 2.71, "at 22° from c": 2.75}, "birefringence_at_long_wavelengths": 0.022, "birefringence_at_589_nm": 0.046, "abbe_number": null, "onset_of_direct_absorption_at_1_per_μm_eV": 2.67, "onset_above_band_gap_eV": 0.35, "onset_of_direct_absorption_at_10_per_μm_eV": 2.94, "direct_absorption_at_589_nm_per_μm": 0, "efficiency_of_an_ideal_solar_cell_0.5_μm_thick_by_direct_absorption_percent": 8.5}, "structure": {"cell": {"a": 19.189, "b": 3.889, "c": 9.392, "beta": 102.54}, "sites": [["Cs", "2a", 0, 0, 0], ["In", "2d", 0, 0.5, 0.5], ["In", "4i", 0.151, 0, 0.4343], ["In", "4i", 0.2097, 0, 0.84], ["S", "4i", 0.0819, 0, 0.6376], ["S", "4i", 0.2642, 0, 0.3472], ["S", "4i", 0.3331, 0, 0.0174], ["S", "4i", 0.4215, 0, 0.6942]], "relaxed_in": "r²SCAN", "starting_structure": "a calculated one from the Materials Project"}, "ground_state": {"method": "r²SCAN", "program": "dft", "energy_above_hull_meV_per_atom": 1, "magnetic_order": "none"}, "notes_on_the_results": {"notes": ["Every transition is moved up by 0.40 eV, which makes the least direct gap 2.39 eV, as in HSE06. The band gap in HSE06 is 2.32 eV, and without phonons nothing is absorbed between the two.", "The transition across r²SCAN's least direct gap, at Γ, is forbidden or nearly so: its Kane energy 2|p|²/m is under 0.01 eV. The first transition at that point whose mean Kane energy is 1 eV or more lies 0.22 eV higher.", "Some polarisation reaches 1 per μm at 2.61 eV, and at 2.77 eV all of them do, a spread of 0.16 eV. The first polarisation lies at 10° from c and the last nearly perpendicular to the bc plane, 83° apart.", "Up to 9 eV, the mean ε₂, smoothed, has a peak of 9.5 at 6.2 eV.", "The mean index rises by 0.2383 from 656 to 486 nm, for an Abbe number of 7.2, which doesn't count, since the crystal absorbs at or near those wavelengths.", "Sunlight (AM1.5G) offers 8.7 mA/cm² above the band gap of 2.32 eV, of which a film 500 nm thick on a mirror, with no reflection at its front, absorbs 4.6 by direct transitions. With only the radiative loss of a perfect absorber with that gap, a film's efficiency would be 8.5%."]}, "run_times": {"this_property": ["HSE06 single point with band energies (14 atoms, 36 k-points, bands at 7 k-points): 31 s on 16 vCPUs (AMD EPYC).", "r²SCAN single point with independent-particle optics, 2 runs (14 atoms, 60 k-points): 21 s (1 k-point for the optics, 25 empty bands) and 12 min (63 empty bands) on 4 vCPUs (AMD EPYC).", "Together these used 58 vCPU-minutes."]}}